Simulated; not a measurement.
{"formula": "K2InCl3", "space_group": "Pmmn", "property": "effective masses", "method": {"name": "r²SCAN+rVV10 without spin–orbit coupling or phonons, as the bare bands' conductivity masses, averaged over each edge's carriers at 300 K", "program": "The DFT code and BoltzTraP2 26.3.1", "known_error": "In our tests against HSE06 with spin–orbit coupling, r²SCAN's mean masses were 8% off for the electrons of 12 semiconductors and 13% off for the holes of nine, which were mostly too light."}, "notes": ["A carrier's mass is the harmonic mean over directions.", "The distance to the next band is the least at one k-point, among the states within 0.1 eV of the edge.", "Spin–orbit coupling on its heavy atoms can change the masses markedly.", "Coordinates of k are in the reciprocal axes of the conventional cell.", "The remaining notes are on the crystal's structure and ground state.", "The gap of a halide in r²SCAN+rVV10 is typically 25 to 35% too narrow, by our tests."], "caution": "Some of these results are doubtful; see the notes after them.", "values": {"electron_mass_mₑ": 1.4, "electron_masses_by_direction_mₑ": {"along a": 0.82, "along c": 1.3, "along b": 7.7}, "electron_density_of_states_mass_mₑ": 2.7, "effective_density_of_conduction_states_at_300_K_per_cm3": 1.1e+20, "conduction_bottom_at": "near k = (0.49, 0, 0.5)", "distance_to_the_next_conduction_band_eV": 0.0, "hole_mass_mₑ": 1.0, "hole_masses_by_direction_mₑ": {"along c": 0.37, "along a": 6.5, "along b": 15}, "hole_density_of_states_mass_mₑ": 3.6, "effective_density_of_valence_states_at_300_K_per_cm3": 1.7e+20, "valence_top_at": "near k = (0.36, 0, 0.5)", "distance_to_the_next_valence_band_eV": 0.0}, "structure": {"origin_choice": 2, "cell": {"a": 4.375, "b": 13.18, "c": 6.315}, "sites": [["K", "4e", 0.25, 0.5876, 0.243], ["In", "2a", 0.25, 0.25, 0.2972], ["Cl", "2a", 0.25, 0.25, 0.8648], ["Cl", "4e", 0.25, 0.5779, 0.747]], "relaxed_in": "r²SCAN+rVV10", "starting_structure": "a calculated one from the Alexandria database"}, "ground_state": {"method": "r²SCAN+rVV10", "program": "dft", "energy_above_hull_meV_per_atom": 48, "magnetic_order": "none"}, "notes_on_the_results": {"notes": ["HSE06 puts the conduction bottom at zone-boundary point k = (0, 0, 0.5), so the electrons' masses may differ from these.", "The remaining notes are on the crystal's structure and ground state.", "The crystal's relaxation moved far from the starting structure."]}, "run_times": {"this_property": ["r²SCAN+rVV10 single point with band energies, 6 runs (12 atoms, 24 k-points): from 6 s (bands at 36 k-points) to 25 s (bands at 201 k-points) on 16 vCPUs, summing to 96 s.", "r²SCAN+rVV10 single point with band energies (12 atoms, 24 k-points, bands at 2 k-points): 16 s on 4 vCPUs (Intel Xeon).", "BoltzTraP2, band interpolation and Boltzmann transport (12 atoms, 6 bands, 707 irreducible k-points): 11 s on 4 vCPUs (AMD EPYC).", "Together these used 27 vCPU-minutes."]}}